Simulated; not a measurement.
{"formula": "Ba2CaAl2As4", "space_group": "C2/m", "property": "point defect", "of": {"defect": "La on Ca's site"}, "method": {"name": "HSE06 supercell at one k-point, with the atoms held where r²SCAN+rVV10 left them after a search in PBEsol, and corrected for its size", "program": "VASP 6.6.1, with our DFT code for the band gap and the permittivities, and pydefect 0.10.1 for the correction"}, "notes": ["Charges from +1 to −1 were calculated, in a supercell of 54 atoms whose images lie 11.0 Å apart. There, at one mean-value k-point, away from Γ, VASP relaxed ten defect structures with PBEsol, and then, with r²SCAN+rVV10, the best at each charge that the defect held. A relaxation stops, often at its first step in the second functional, once it is predicted to gain under 4 meV more in the first or 8 meV in the second, and that gain is counted. One that runs out of steps may have up to 50 meV left. The size correction (after Kumagai and Oba) uses a static permittivity of 15.1 to 17.9 by axis.", "Only the nearest neighbours are listed, so longer bonds may be left out.", "A shallow level's depth isn't the hybrid's own, since the model takes its mass and permittivity from the study in r²SCAN."], "caution": "Some of these results are doubtful; see the notes after them.", "structure": {"cell": {"a": 15.914, "b": 4.129, "c": 7.767, "beta": 109.65}, "sites": [["Ba", "4i", 0.1235, 0, 0.5445], ["Ca", "2a", 0, 0, 0], ["Al", "4i", 0.3296, 0, 0.0231], ["As", "4i", 0.2106, 0, 0.181], ["As", "4i", 0.475, 0, 0.2502]], "relaxed_in": "r²SCAN+rVV10", "starting_structure": "a calculated one from the Alexandria database"}, "values": {"host_band_gap_eV": 0.84, "stable_charges": [1, 0], "transition_levels": [{"charges": "+1/0", "above_valence_band_eV": 0.82, "below_conduction_band_eV": 0.01, "kind": "shallow donor"}]}, "ground_state": {"method": "r²SCAN+rVV10", "program": "our DFT code", "energy_above_hull_meV_per_atom": 5, "magnetic_order": "none"}, "notes_on_the_results": {"notes": ["VASP then ran HSE06 on two of the defect's structures and on the perfect cell, with the atoms held. Those are the states that were stable in r²SCAN or might become so, with any other spin that lay lowest in PBEsol but that neither of the two could hold, and the hybrid hasn't tested any other charge. The valence-band top is the perfect cell's highest level, moved by r²SCAN's step from its k-point to the true top, and the gap of 0.8 eV is HSE06's by our DFT code.", "As the Fermi level rises through the gap, the defect's charge goes from +1 to 0. (+1/0) is shallow: no deeper state of its electron was found, and a hydrogen-like model with a calculated band mass of 0.31 free-electron masses binds it by roughly 0.015 eV. No negative state was found to be stable in the gap.", "Counting from the valence-band top, the study from r²SCAN+rVV10's energies, in the same gap, has (+1/0) shallow, about 0.015 eV from the conduction-band bottom by a hydrogen-like model.", "At a charge of +1, it has 6 As at 2.98 to 3.14 Å and 4 Al at 3.51 Å, where Ca had 6 As at 2.95 to 3.17 Å and 4 Al at 3.46 Å.", "Where La has a partly filled d or f shell, its levels are less sure, since its structures and spins come from semilocal functionals, and a hybrid too can misplace such a shell. At a charge of −1 the extra electrons spread widely from each of the search's usual starting structures that settled in PBEsol, whose conduction band lies too low. So four distorted starting structures were relaxed again at a k-point where that band lies 0.07 eV higher. None gave a settled structure with those electrons localised in the gap. A DX centre isn't ruled out.", "The remaining notes are on the crystal's structure and ground state.", "At its size, the gap in r²SCAN+rVV10 is typically 20 to 40% too narrow, by our tests, and can be under half the real one."], "on_the_method": {"known_error": "Twenty donors' levels were 0.13 eV from measured ones on average, but the eight deeper than 0.1 eV were 0.3 off and the worst 1.2."}}, "run_times": {"this_property": ["Our DFT code, r²SCAN single point, 2 runs (9 atoms): 9 s (48 k-points) and 16 s (160 k-points) on 4 vCPUs (AMD EPYC).", "Our DFT code, r²SCAN single point with band energies (9 atoms, 96 k-points, bands at 178 k-points): 15 s on 16 vCPUs (AMD EPYC).", "Our DFT code, r²SCAN single point with band energies, 2 runs (9 atoms, 96 k-points): 19 s (bands at 32 k-points) and 19 s (bands at 26 k-points) on 4 vCPUs (AMD EPYC).", "Our DFT code, HSE06 single point with band energies (9 atoms, 80 k-points, bands at 2 k-points): 2.4 min on 16 vCPUs (AMD EPYC).", "Our DFT code, r²SCAN single point with band energies (9 atoms, 80 k-points, bands at 4 k-points): 10 s on 4 vCPUs (AMD EPYC).", "Our DFT code, r²SCAN DFPT Γ-point phonons, permittivity and Born charges with their ground state (9 atoms, 160 k-points, further k-points of its own for the field's response): 95 s on 16 vCPUs (AMD EPYC).", "pydefect, finite-size charge corrections, 10 runs: 2 s each on 4 vCPUs (Intel Xeon), summing to 20 s.", "Its runs, timed or not, include those on the perfect crystal, and the semilocal search for the defect's structures."]}}